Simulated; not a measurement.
{"formula": "La2AuSi", "space_group": "P2_1/m", "property": "orbital make-up of the electronic states", "method": {"name": "r²SCAN, with Löwdin's projections of the states", "program": "our DFT code", "known_error": "In our tests on 61 crystals, our DFT code and VASP agreed within 0.05 eV on a centre and 1 point on a share nine times in ten, but another choice of orbitals often changes a share by 10 to 60% of itself, and typically moves a centre by 0.1 eV, or by 0.3 for an early metal's d and 0.7 for a metal's p."}, "notes": ["Our DFT code projects the states on free atoms' orbitals, made orthogonal by Löwdin's method, and our own script averages over energy, so counts and shares are approximate.", "A shell's centre is the mean energy of the middle 80% of its filled states, over all its element's atoms, and its marks are the means around their 10% and 90% points. Its count includes its share of the bonds, so a formally empty shell has one too.", "Energies are from the Fermi level, and states are counted down to −12 eV, or −17 for La 5d and Si 3p. A shell may have gaps between its marks, so its centre is a mean and needn't be a level. Weight in a distant band can pull a mark far out, and the centre too.", "Densities of states are of both spins, and are converged to about 5%, except beside narrow peaks and in dips. Those at the Fermi level are averaged over about 0.1 eV, so beside a steep edge they take in its tail.", "The rest of the states lies in shells that aren't named, such as most elements' outer s, or in no orbital, as between the atoms. Most metals' empty p shells aren't projected on, so their neighbours' counts and shares take in part of that weight.", "The d shell of La is wide enough to take in part of the neighbours' states, so its weight in the filled states and at the Fermi level can be too high.", "The f shell of La is empty in the free atom, so its count is mixed in from other states, and its weight in the filled states and at the Fermi level depends much on the projection.", "These states are calculated without spin–orbit coupling, which would split Au 5d."], "caution": "The crystal's structure or ground state is in some doubt; see the notes after the results.", "structure": {"cell": {"a": 6.108, "b": 4.403, "c": 8.625, "beta": 109.47}, "sites": [["La", "2e", 0.205, 0.25, 0.4244], ["La", "2e", 0.7081, 0.25, 0.9336], ["Au", "2e", 0.1429, 0.25, 0.7876], ["Si", "2e", 0.6316, 0.25, 0.2918]], "relaxed_in": "r²SCAN", "starting_structure": "a calculated one from the Alexandria database"}, "values": {"filled_shells": {"La 5d": {"electrons_per_atom": 2.1, "centre_eV": -2.09, "lower_mark_eV": -5.9, "upper_mark_eV": -0.2}, "La 4f": {"electrons_per_atom": 0.2, "centre_eV": -1.7, "lower_mark_eV": -5.2, "upper_mark_eV": -0.2}, "Au 5d": {"electrons_per_atom": 9.5, "centre_eV": -5.08, "lower_mark_eV": -5.3, "upper_mark_eV": -4.5}, "Si 3p": {"electrons_per_atom": 3.1, "centre_eV": -1.83, "lower_mark_eV": -4.8, "upper_mark_eV": -0.7}}, "states_at_the_fermi_level_per_eV_per_atom": 1.09, "mean_states_per_eV_per_atom_in_ranges_from_the_fermi_level": {"−1.5 to 0 eV": 0.72, "−0.3 to 0 eV": 0.76, "0 to 0.3 eV": 1.06, "0 to 1.5 eV": 0.88}, "shares_at_the_fermi_level_percent": {"La 5d": 69, "Si 3p": 10, "La 4f": 5, "Au 5d": 2, "the rest": 14}, "states_at_the_fermi_level_per_eV_per_atom_of_its_element": {"La 5d": 1.5, "La 4f": 0.12, "Au 5d": 0.1, "Si 3p": 0.43}}, "ground_state": {"method": "r²SCAN", "program": "our DFT code", "energy_above_hull_meV_per_atom": 58, "magnetic_order": "none", "kind_of_order_is_decided_in_this_method": false}, "notes_on_the_results": {"notes": ["Within 1.5 eV of the Fermi level the density of states, per eV and atom and averaged over about 0.1 eV, is highest (1.22) at −1.00 eV. It stays above half of that from −2.03 to −0.73 eV, which reaches beyond those 1.5 eV. Within 1.5 eV of the Fermi level it is lowest (0.37) at −0.40 eV.", "The remaining notes are on the crystal's structure and ground state.", "The magnetic order is undecided, since the lowest states are too close to rank with confidence."]}, "run_times": {"this_property": ["Our DFT code, r²SCAN single point with density of states (8 atoms, 240 k-points, 1,440-point k-mesh for the density of states): 36 s on 16 vCPUs (Intel Xeon)."]}}